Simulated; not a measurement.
{"material": "amorphous Sn₇₅Ga₁₇In₈ oxide", "family": "amorphous oxide semiconductors", "design": {"base": "Sn", "second": "Ga", "second_percent": 17, "third": "In", "third_percent": 8, "fourth": null, "fourth_percent": 0}, "nominal_atomic_percent": {"Ga": 5.91, "In": 2.78, "O": 65.22, "Sn": 26.09}, "method": "One cell of this glass, which learned potentials quenched from the melt and DFT then relaxed. One cell's values scatter about the glass's. Springs kept the hot anions from pairing. So fast a quench leaves more disorder than a real glass has, and the composition may really crystallise or unmix. VASP then calculated the cells in r²SCAN+rVV10 at one k-point, without spin. A cell counts as relaxed if no force is over 0.15 eV/Å. A learned potential proposes how the ions follow a strain or a field, and directions in which it slides are pinned. That can leave one cell's modulus a fifth too high. The moduli are Voigt's averages, an upper bound. Neighbours are counted within 1.32 times the cation's usual distance to its three nearest anions, and their means are over the cations. The mean bond length averages each kind of bond's median. The formation energy is from the elements' crystals and molecules, whose runs had their own cutoff and k-meshes, with no correction. The electrons' responses are plain r²SCAN's. ε∞ is from our DFT code, by perturbation theory on a 3×3×3 mesh, with the cells as VASP had relaxed them. The ions' part of κ is VASP's, with Born charges from a finite field at one k-point. The spectrum is VASP's, of independent electrons on a 3×3×3 mesh, with the empty bands raised by HSE06's shift. Tauc's line is fitted where α is 30,000 to 200,000 per cm, and no gap is given where it ends well below the cells' lowest transitions. The index is at 633 nm, from our DFT code's ε∞, with that spectrum's dispersion.", "check_against_measurements": {"summary": "Against measurements on dense films and bulk glasses of oxides and oxynitrides, this method's mean error, and its root-mean-square error in a change, were: density 1% low and 5% (45 cases); Young's modulus 18% low and 21% (29 cases); index 1% high and 3% (34 cases); dielectric constant κ 3% low and 37% (76 cases); Tauc gap 13% low and 23% (31 cases, and 1 with no value). Over amorphous materials of all sorts, they were 1% high and 2% for 50 bond lengths, and 1% high and 13% for 53 coordination numbers. No formation energy or thermal conductivity was compared. Those cases had ε∞ from VASP's finite field at one k-point, so the index and κ with our DFT code's ε∞ haven't been compared with measurements.", "properties": {"density": {"bar": "met", "least_change_taken_as_resolved": "12%"}, "Young's modulus": {"bar": "missed, with an error in a change of 21% (23% among films), against a bar of 11% and 64% for predicting no change", "least_change_taken_as_resolved": "26%"}, "refractive index": {"bar": "missed, with an error in a change of 4.1% among films, against a bar of 3.5% and 19% for predicting no change", "least_change_taken_as_resolved": "7%"}, "dielectric constant κ": {"bar": "missed, with an error in a change of 37% (45% among films), against a bar of 15% and 90% for predicting no change", "least_change_taken_as_resolved": "57%"}, "mean bond length": {"bar": "missed, with an error in a change of 2.7% among films, against a bar of 2% and 22% for predicting no change", "least_change_taken_as_resolved": "4%"}, "mean coordination number": {"bar": "missed, with an error in a change of 13% (15% among films), against a bar of 10% and 69% for predicting no change", "least_change_taken_as_resolved": "17%"}}}, "atoms_in_the_cell": {"Ga": 6, "In": 2, "O": 64, "Sn": 26}, "density_g_per_cm3": 5.864, "youngs_modulus_gpa": 88.269, "mean_coordination": 5.441, "mean_bond_length_angstrom": 2.038, "formation_energy_ev_per_atom": -1.73, "static_dielectric_constant": 12.825, "refractive_index": 2.038, "tauc_gap_ev": 2.404, "bulk_modulus_gpa": 83.591, "shear_modulus_gpa": 33.334, "electronic_dielectric_constant": 3.949, "hse06_gap_between_levels_at_gamma_ev": 2.31, "failures": [], "structure_from_the_learned_potential": {"cubic_cell_side_angstrom": 11.052, "positions_angstrom": {"Ga": [[0.637, 6.168, 8.915], [2.321, 3.523, 6.383], [5.954, 10.99, 5.273], [3.363, 10.763, 8.936], [2.766, 9.548, 4.618], [3.645, 7.931, 2.0]], "In": [[6.483, 5.835, 1.83], [2.401, 2.423, 1.418]], "O": [[8.657, 4.859, 5.741], [1.885, 10.465, 9.999], [2.987, 9.698, 7.528], [8.313, 9.779, 7.803], [4.607, 9.68, 5.097], [6.531, 6.48, 6.389], [4.367, 6.255, 1.624], [9.035, 3.478, 8.067], [0.849, 6.777, 7.145], [10.145, 1.363, 9.059], [6.408, 5.569, 10.791], [8.991, 1.073, 6.255], [4.08, 9.431, 1.154], [10.959, 10.217, 7.24], [3.527, 3.985, 7.685], [3.563, 6.786, 6.144], [10.266, 10.433, 4.219], [9.989, 4.488, 2.86], [5.534, 0.45, 6.98], [10.417, 5.454, 9.928], [7.875, 5.828, 8.377], [2.691, 3.204, 3.464], [7.358, 5.131, 3.59], [1.388, 8.672, 5.48], [6.433, 1.553, 0.304], [5.902, 3.627, 8.743], [0.805, 10.626, 1.273], [7.523, 10.117, 4.925], [0.686, 6.233, 3.538], [5.508, 1.408, 4.283], [7.507, 10.333, 10.443], [1.164, 7.91, 9.374], [4.123, 1.418, 2.05], [3.788, 3.711, 10.918], [6.256, 3.245, 6.115], [8.925, 7.894, 6.156], [5.977, 8.705, 7.599], [7.206, 1.38, 8.718], [8.984, 10.047, 1.92], [2.072, 5.211, 9.702], [8.103, 2.004, 3.157], [6.984, 8.428, 1.254], [5.009, 10.356, 9.718], [1.52, 4.428, 1.542], [1.611, 4.722, 5.276], [8.56, 6.094, 1.177], [5.887, 3.715, 1.759], [1.059, 2.922, 7.646], [2.24, 0.064, 4.01], [8.947, 7.63, 3.486], [0.534, 2.02, 2.572], [9.753, 1.224, 0.617], [8.048, 3.577, 10.679], [10.509, 2.993, 5.042], [6.344, 7.761, 4.06], [3.657, 1.565, 8.788], [1.488, 2.179, 10.621], [8.397, 7.673, 9.806], [10.511, 7.884, 0.972], [10.403, 9.787, 10.262], [2.184, 7.426, 0.874], [6.359, 10.777, 2.384], [3.389, 2.077, 5.958], [3.048, 7.945, 3.699]], "Sn": [[7.909, 6.584, 4.9], [5.93, 3.586, 10.763], [7.56, 9.21, 3.1], [4.942, 2.401, 7.368], [7.401, 4.249, 7.325], [7.799, 7.768, 7.837], [5.14, 7.87, 5.867], [6.233, 1.806, 2.357], [10.237, 2.269, 7.142], [8.42, 1.674, 10.214], [9.39, 10.188, 6.014], [8.837, 8.973, 0.181], [1.818, 6.732, 5.17], [10.418, 0.372, 2.537], [0.761, 3.896, 3.541], [2.815, 5.499, 0.53], [10.144, 6.478, 2.338], [1.025, 8.882, 0.086], [3.516, 1.512, 4.032], [5.792, 10.143, 0.549], [0.252, 0.577, 10.473], [8.493, 5.572, 10.289], [2.499, 3.235, 9.257], [6.61, 10.583, 8.464], [8.692, 3.583, 4.154], [1.218, 8.815, 7.529]]}}, "structure_relaxed_by_dft": {"cubic_cell_side_angstrom": 11.045, "positions_angstrom": {"Ga": [[0.625, 6.164, 8.902], [2.323, 3.514, 6.373], [5.951, 10.977, 5.272], [3.37, 10.76, 8.928], [2.762, 9.543, 4.617], [3.649, 7.932, 2.0]], "In": [[6.474, 5.827, 1.832], [2.399, 2.432, 1.413]], "O": [[8.678, 4.864, 5.735], [1.878, 10.463, 9.979], [2.991, 9.689, 7.513], [8.319, 9.777, 7.804], [4.608, 9.662, 5.098], [6.523, 6.435, 6.374], [4.365, 6.245, 1.626], [9.002, 3.464, 8.05], [0.828, 6.768, 7.128], [10.126, 1.366, 9.055], [6.39, 5.567, 10.777], [8.965, 1.077, 6.255], [4.083, 9.447, 1.166], [10.953, 10.223, 7.243], [3.531, 3.983, 7.681], [3.559, 6.761, 6.132], [10.293, 10.45, 4.232], [9.986, 4.482, 2.86], [5.53, 0.443, 6.986], [10.401, 5.456, 9.935], [7.888, 5.835, 8.369], [2.696, 3.203, 3.471], [7.351, 5.12, 3.593], [1.377, 8.669, 5.48], [6.419, 1.533, 0.31], [5.901, 3.637, 8.73], [0.802, 10.622, 1.276], [7.532, 10.111, 4.923], [0.676, 6.24, 3.539], [5.515, 1.417, 4.284], [7.515, 10.341, 10.444], [1.155, 7.91, 9.365], [4.126, 1.419, 2.04], [3.783, 3.708, 10.908], [6.252, 3.245, 6.095], [8.919, 7.89, 6.152], [5.986, 8.678, 7.593], [7.174, 1.384, 8.721], [8.985, 10.033, 1.937], [2.057, 5.204, 9.698], [8.115, 2.0, 3.143], [6.966, 8.432, 1.251], [5.01, 10.326, 9.715], [1.523, 4.445, 1.547], [1.617, 4.722, 5.266], [8.547, 6.097, 1.178], [5.892, 3.709, 1.759], [1.06, 2.915, 7.646], [2.234, 0.067, 3.995], [8.943, 7.618, 3.48], [0.535, 2.029, 2.559], [9.737, 1.218, 0.624], [8.038, 3.568, 10.677], [10.511, 2.982, 5.039], [6.337, 7.756, 4.067], [3.668, 1.569, 8.798], [1.482, 2.174, 10.609], [8.386, 7.672, 9.809], [10.513, 7.878, 0.969], [10.392, 9.785, 10.253], [2.198, 7.433, 0.856], [6.364, 10.773, 2.395], [3.398, 2.065, 5.953], [3.034, 7.927, 3.697]], "Sn": [[7.908, 6.576, 4.895], [5.92, 3.58, 10.753], [7.555, 9.195, 3.101], [4.952, 2.397, 7.365], [7.384, 4.276, 7.301], [7.814, 7.768, 7.842], [5.137, 7.846, 5.874], [6.234, 1.808, 2.363], [10.226, 2.267, 7.138], [8.404, 1.665, 10.212], [9.388, 10.191, 6.008], [8.835, 8.968, 0.19], [1.807, 6.73, 5.165], [10.409, 0.383, 2.538], [0.764, 3.892, 3.541], [2.816, 5.505, 0.519], [10.141, 6.468, 2.326], [1.026, 8.889, 0.084], [3.519, 1.505, 4.023], [5.793, 10.162, 0.555], [0.244, 0.579, 10.468], [8.476, 5.565, 10.288], [2.493, 3.232, 9.247], [6.613, 10.57, 8.465], [8.693, 3.577, 4.154], [1.218, 8.815, 7.524]]}}, "run_times": ["r²SCAN response to a field in our DFT code, 4 runs (98 to 103 atoms): 29 to 32 s each on one H100."]}